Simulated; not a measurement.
{"formula": "Y2TiO5", "space_group": "Pnma", "property": "Bader charges", "method": {"name": "r²SCAN, with Bader's analysis of the density", "program": "our DFT code", "known_error": "In our tests on over 100 crystals, our DFT code's and VASP's mean charges of an element differed by 0.01 e in the median, and by about 0.3 e at most, in perchlorates, where our DFT code's match a calculation with all the electrons."}, "notes": ["Sites are numbered by element in the order of the structure's list, and are given only where an element's atoms differ by 0.05 e or more.", "A Bader charge is not an oxidation state: in a salt it's usually smaller, and in an alloy it also counts how the atoms share the space.", "Our own script averages the atoms' charges, and gives any maximum of the density on a bond between two like atoms of a non-metal or metalloid to those atoms.", "The remaining notes are on the crystal's structure and ground state.", "In a wide-gap oxide of Ti, V, Nb, Ta, Mo or W, the gap in r²SCAN is typically 0 to 15% below the measured edge of absorption, by our tests."], "structure": {"cell": {"a": 10.342, "b": 3.687, "c": 11.242}, "sites": [["Y", "4c", 0.1157, 0.25, 0.2231], ["Y", "4c", 0.1362, 0.25, 0.5564], ["Ti", "4c", 0.1737, 0.25, 0.8809], ["O", "4c", 0.0065, 0.25, 0.8459], ["O", "4c", 0.2249, 0.25, 0.043], ["O", "4c", 0.2561, 0.25, 0.7299], ["O", "4c", 0.2652, 0.25, 0.3837], ["O", "4c", 0.4944, 0.25, 0.1052]], "relaxed_in": "r²SCAN", "starting_structure": "a calculated one from the Materials Project"}, "values": {"mean_charges_e": {"Y": 2.26, "Ti": 2.28, "O": -1.36}, "charges_of_unlike_sites_e": {"O1": -1.28, "O2": -1.36, "O3": -1.35, "O4": -1.32, "O5": -1.48}, "mean_basin_volumes_Å3": {"Y": 12.4, "Ti": 7.6, "O": 14.9}}, "ground_state": {"method": "r²SCAN", "program": "our DFT code", "energy_above_hull_meV_per_atom": 0, "magnetic_order": "none"}, "run_times": {"this_property": ["Our DFT code, r²SCAN single point with Bader charges (32 atoms, 90 k-points): 18 s on 16 vCPUs (AMD EPYC)."]}}